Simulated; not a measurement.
{"formula": "ZnAs2", "space_group": "P2_1/c", "property": "relaxed structure and formation energy", "method": {"name": "r²SCAN", "program": "dft", "known_error": "On compounds other than oxides and halides in our tests, it missed measured formation enthalpies by 0.06 eV per atom and volumes by 1.6% on average. Its competing phases and elements may have used one too. Put on one zero, their energies agreed within 0.13 meV per atom in nine of ten, but about one magnetic run in fifty ended in another state."}, "notes": ["A learned potential took the relaxation's first steps, and DFT finished it. No distortion of lower symmetry was looked for, except any that an order of spins or orbitals brings, so the crystal may be unstable against one.", "The hull is built from a list of measured and predicted phases of these elements, in the same method. Most of those were relaxed by a learned potential and then loosely by DFT, which in a few left the potential's cell as it was.", "A label such as Zn1 counts that element's sites, in the structure's order.", "The formation energy is relative to hcp Zn and black As (not its usual form)."], "caution": "Some of these results are doubtful; see the notes after them.", "structure": {"cell": {"a": 9.274, "b": 7.69, "c": 8.015, "beta": 102.48}, "sites": [["Zn", "4e", 0.0817, 0.2493, 0.3946], ["Zn", "4e", 0.3888, 0.6002, 0.2232], ["As", "4e", 0.067, 0.7442, 0.8924], ["As", "4e", 0.2377, 0.5127, 0.4329], ["As", "4e", 0.2434, 0.5082, 0.9364], ["As", "4e", 0.3852, 0.5759, 0.7194]], "relaxed_in": "r²SCAN", "before_relaxation": {"source": "a measured one from the Crystallography Open Database", "space_group": "P2_1/c", "cell": {"a": 9.287, "b": 7.691, "c": 8.01, "beta": 102.28}, "sites": [["Zn", "4e", 0.0809, 0.2479, 0.3957], ["Zn", "4e", 0.3925, 0.5963, 0.2207], ["As", "4e", 0.0691, 0.7468, 0.8919], ["As", "4e", 0.2401, 0.513, 0.4345], ["As", "4e", 0.2414, 0.5082, 0.9368], ["As", "4e", 0.3803, 0.5776, 0.7226]]}}, "values": {"formation_energy_eV_per_atom": -0.223, "energy_above_hull_meV_per_atom": 0, "cohesive_energy_eV_per_atom": 2.63, "band_gap_eV": 0.52, "gap_is_direct": true, "least_direct_gap_eV": 0.52, "density_g_per_cm3": 5.12, "volume_Å3_per_atom": 23.25, "magnetic_order": "none", "dimensions_of_bonding": 3, "is_polar": false, "nearest_neighbours_Å": {"Zn–As": 2.41, "As–As": 2.42}, "neighbours": {"Zn1": "4 As at 2.41 to 2.47 Å [ZnAs₄ tetrahedron]", "Zn2": "4 As (1 at 2.45, 1 at 2.49 and 2 at 2.50 Å) [ZnAs₄ tetrahedron, angles 106 to 124°]", "As1": "2 Zn at 2.41 and 2.42 Å and 2 As at 2.42 and 2.43 Å", "As2": "2 As at 2.43 and 2.45 Å and 2 Zn at 2.47 and 2.50 Å", "As3": "2 As at 2.42 and 2.45 Å and 2 Zn at 2.46 and 2.50 Å", "As4": "2 As at 2.45 Å and 2 Zn at 2.45 and 2.49 Å"}, "lowest_mixture_of_other_formulas": [{"formula": "ZnAs", "space_group": "Pbca", "share_of_atoms": 0.667, "formation_energy_eV_per_atom": -0.198, "structure_is_from": "the Materials Project"}, {"formula": "As", "share_of_atoms": 0.333}], "energy_above_that_mixture_meV_per_atom": -91}, "measured": ["Measured at an unlisted temperature: a = 9.287 Å, b = 7.691 Å, c = 8.010 Å and β = 102.28° (Fleet, Acta Crystallographica B 30, 122, 1974; COD 2106677). The relaxed volume is 0.2% smaller. In the measured cell, the relaxed fractional coordinates put every atom within 0.06 Å of its measured place.", "The measured band gap is 1.05 eV, a direct gap, at an unstated temperature, from exciton absorption spectra, taken here to be of the form with space group P2_1/c (quoted by Yeshchenko et al., arXiv:cond-mat/0103388, 2001).", "The measured melting point is 1042 K, by differential thermal analysis (quoted by Kidari and Chartrand, Metallurgical and Materials Transactions B, 2023).", "A measured gap includes the effects of vibrations and of spin–orbit coupling, which usually narrow it, and an optical one is lower again by the exciton's binding. Where the gap is indirect, a value that isn't said to be direct or indirect may be the lowest direct gap.", "Measured: band gap 1.05 eV (monoclinic, exciton optical spectroscopy).", "Measured: band gap 0.92 eV.", "Measured: band gap 0.9 eV (298 K).", "Measured: band gap 0.98 eV (300 K, exciton line in transmission plus binding energy).", "Measured: density 4.94 g/cm³ (monoclinic).", "Measured: density 5.08 g/cm³.", "Measured: formation enthalpy -41.8 kJ/mol (single crystal, 298.15 K).", "Measured: formation enthalpy -7.6 kcal/mol, or -0.11 eV/atom (298 K).", "Measured: volume 23.29 Å³/atom (diffraction)."], "notes_on_the_results": {"notes": ["With a gap as narrow as this crystal's, r²SCAN can put the wrong valley lowest, as it does in Ge.", "Through its 4 As, each Zn shares corners with 4 Zn (Zn–As–Zn 112 to 123°).", "Another structure of this formula, one built by analogy with a form of ZnP₂, in space group P4_32_12, lies 4 meV per atom above the crystal, which counts as a tie, and has nearly the same volume.", "The relaxed crystal is itself among the listed phases, one from the Materials Project, and the Materials Project or the COD lists a sample in its space group.", "No moments survive from a start with parallel spins.", "The band gap is direct, at Γ.", "At its size, the gap in r²SCAN is typically 20 to 40% too narrow, by our tests, and can be under half the real one."]}, "run_times": {"relaxation_and_ground_state": ["The learned potential PET-MAD, first guess at the structure, which DFT may not use (24 atoms): 23 s on 4 vCPUs (AMD EPYC).", "r²SCAN single point, 3 runs (24 atoms): from 13 s (72 k-points) to 19 s (3×3×3 k-mesh, spin-polarised) on 16 vCPUs (AMD EPYC), summing to 50 s.", "r²SCAN relaxation (24 atoms, 36 k-points, 5 steps): 23 s on 16 vCPUs (AMD EPYC).", "r²SCAN single point with band energies, 2 runs (24 atoms, 40 k-points): 10 s (bands at 5 k-points) and 35 s (bands at 99 k-points) on 16 vCPUs (AMD EPYC).", "Together these used 33 vCPU-minutes."]}}